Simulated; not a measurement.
{"formula": "Ac2ScMoO6", "space_group": "P2_1/c", "property": "effective masses", "method": {"name": "r²SCAN+U without spin–orbit coupling or phonons, as the bare bands' conductivity masses, averaged over each edge's carriers at 300 K", "program": "The DFT code and BoltzTraP2 26.3.1"}, "notes": ["A carrier's mass is the harmonic mean over directions.", "The distance to the next band is the least at one k-point, among the states within 0.1 eV of the edge.", "Spin–orbit coupling on its heavy atoms can change the masses markedly.", "The moments are held in their order, which a real crystal may have lost at 300 K. Another order, even of nearly the same energy, can halve or double a heavy mass.", "Values are capped at 50 mₑ. A heavier mass is only rough, and the interpolation's noise can make it far too light.", "These masses can depend strongly on the U, and with the same U two codes differed by a quarter in one of our tests. Real carriers in such a crystal may hop as small polarons, which are left out.", "Coordinates of k are in the reciprocal axes of the conventional cell.", "The remaining notes are on the crystal's structure and ground state.", "The gap in r²SCAN+U may be too narrow, but a U on Mo or W can also open a gap in a crystal that is really a metal.", "r²SCAN+U can choose the wrong magnetic order, or give one to a crystal that really has none."], "caution": "Some of these results are doubtful; see the notes after them.", "structure": {"cell": {"a": 5.816, "b": 5.851, "c": 10.067, "beta": 125.18}, "sites": [["Sc", "2a", 0, 0, 0], ["Ac", "4e", 0.243, 0.0342, 0.7502], ["Mo", "2d", 0.5, 0, 0.5], ["O", "4e", 0.1673, 0.2149, 0.4562], ["O", "4e", 0.2428, 0.7114, 0.458], ["O", "4e", 0.3276, 0.0218, 0.2478]], "relaxed_in": "r²SCAN+U (U = 2.7 eV on Mo)", "starting_structure": "a calculated one from the Alexandria database"}, "values": {"electron_mass_mₑ": 1.3, "electron_masses_by_direction_mₑ": {"along b": 0.75, "at 2° from a": 1.3, "at 2° from the normal to the ab plane": 11}, "electron_density_of_states_mass_mₑ": 1.8, "effective_density_of_conduction_states_at_300_K_per_cm3": 6e+19, "conduction_bottom_at": "Γ", "distance_to_the_next_conduction_band_of_its_spin_eV": 0.21, "hole_mass_mₑ": 3.7, "hole_masses_by_direction_mₑ": {"along b": 2.1, "along a": 3.0, "normal to the ab plane": "over 50"}, "hole_density_of_states_mass_mₑ": 4.9, "effective_density_of_valence_states_at_300_K_per_cm3": 2.7e+20, "valence_top_at": "zone-boundary point k = (0.5, 0.5, 0)", "distance_to_the_next_valence_band_of_its_spin_eV": 0.13}, "ground_state": {"method": "r²SCAN+U", "program": "dft", "energy_above_hull_meV_per_atom": 0, "magnetic_order": "antiferromagnetic"}, "notes_on_the_results": {"notes": ["Holes, whose edge lies at the zone-boundary point k = (0.5, 0.5, 0): 2.12 mₑ along b, 3.04 along a and 97 normal to the ab plane, with a harmonic mean of 3.70. Their density-of-states mass, with all bands and valleys, is 4.92 mₑ. At the edge's own wavevector, the next band of its spin lies 0.27 eV lower. Among the states within 0.1 eV of the edge, that vertical distance falls to about 0.13 eV."], "on_the_method": {"known_error": "We have no test on magnets or on bands as narrow as its holes', whose masses depend strongly on the functional and the U, and whose real carriers often hop as small polarons."}}, "run_times": {"this_property": ["r²SCAN+U single point with band energies, 5 runs (20 atoms, 150 k-points, spin-polarised): from 2.5 min (bands at 101 k-points) to 4.9 min (bands at 302 k-points) on 16 vCPUs (Intel Xeon), summing to 21 min.", "BoltzTraP2, band interpolation and Boltzmann transport (20 atoms, 12 bands, 624 irreducible k-points): 7 s on 4 vCPUs (AMD EPYC).", "Together these used 5.5 vCPU-hours."]}}